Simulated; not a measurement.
{"formula": "ZnBe3Te4", "space_group": "P-43m", "property": "point defect", "of": {"defect": "Zn on Te's site"}, "method": {"name": "r²SCAN supercell at one k-point, searched from several starting structures in PBEsol, corrected for its size, and set against HSE06's band edges", "program": "VASP 6.6.1, with our DFT code for the band edges and the permittivity, and pydefect 0.10.1 for the correction", "known_error": "This sort of defect wasn't checked systematically, but donors' levels deeper than 0.1 eV were 0.4 eV from measured ones on average, and anion vacancies' 0.6 eV; formation energies were 0.5 eV off for Schottky and Frenkel pairs, nearly all in halides, and a like calculation of neutral oxygen vacancies was 0.8 eV off."}, "notes": ["The remaining notes are on the crystal's structure and ground state.", "The gap in r²SCAN is typically 20 to 30% too narrow, by our tests.", "With spin–orbit coupling a gap in r²SCAN is usually too narrow, so it needn't be nearer the real one than the gap without."], "caution": "Some of these results are doubtful; see the notes after them.", "values": {"host_band_gap_eV": 2.71, "stable_charges": [2, 1, 0, -1, -2], "transition_levels": [{"charges": "+2/+1", "above_valence_band_eV": 0.46, "below_conduction_band_eV": 2.26}, {"charges": "+1/0", "above_valence_band_eV": 1.17, "below_conduction_band_eV": 1.55}, {"charges": "0/-1", "above_valence_band_eV": 1.47, "below_conduction_band_eV": 1.24}, {"charges": "-1/-2", "above_valence_band_eV": 2.5, "below_conduction_band_eV": 0.22}], "formation_energy_with_fermi_level_at_valence_band_top_eV": {"+2": 1.87, "+1": 2.32, "0": 3.49, "-1": 4.96, "-2": 7.46, "-3": 10.8}, "formation_energy_with_fermi_level_in_mid_gap_eV": 3.49, "growth_for_these_energies": {"favours_the_defect": "most", "chemical_potentials_from_elements_at_0_K_eV": {"Zn": -0.21, "Te": -0.93}, "in_equilibrium_with": ["the phases into which the crystal would decompose, in its place", "elemental Be", "solid BeTe from the Materials Project", "solid ZnTe from the Materials Project"]}, "opposite_growth": {"chemical_potentials_from_elements_at_0_K_eV": {"Zn": -1.14, "Te": 0.0}, "in_equilibrium_with": ["the phases into which the crystal would decompose, in its place", "elemental Te", "solid ZnTe from the Materials Project"], "adds_to_formation_energy_eV": 1.86}, "unpaired_electrons": {"+2": 0, "+1": 1, "0": 0, "-1": 1, "-2": 0}, "capture_of_a_carrier": {"charge_before": -1, "captures": "hole", "zero_phonon_line_eV": 1.47, "relaxation_energy_eV": 0.3, "mean_phonon_energy_meV": 43, "huang_rhys_factor": 7.0, "classical_barrier_to_nonradiative_capture_eV": 1.14, "emission_peak_if_radiative_eV": 1.17, "emission_width_at_300_K_eV": 0.32}}, "structure": {"cell": {"a": 5.777}, "sites": [["Zn", "1a", 0, 0, 0], ["Be", "3c", 0, 0.5, 0.5], ["Te", "4e", 0.2595, 0.2595, 0.2595]], "relaxed_in": "r²SCAN", "starting_structure": "a calculated one, made by putting other elements into a structure from the Materials Project or the Crystallography Open Database and relaxing it with the learned potential PET-OMat"}, "ground_state": {"method": "r²SCAN", "program": "our DFT code", "energy_above_hull_meV_per_atom": 17, "magnetic_order": "none"}, "notes_on_the_results": {"notes": ["Charges from +2 to −4 were calculated, in a supercell of 48 atoms whose images lie 10.0 Å apart. There, at one mean-value k-point, away from Γ, VASP relaxed 22 defect structures with PBEsol, and then, with r²SCAN, the best at each charge that the defect held. A relaxation stops, often at its first step in the second functional, once it is predicted to gain under 4 meV more in the first or 8 meV in the second, and that gain is counted. One that runs out of steps may have up to 50 meV left. The size correction (after Kumagai and Oba) uses a static permittivity of 8.8.", "Aligned by the mean electrostatic potential, HSE06's valence-band top lies 0.28 eV below r²SCAN's, and its conduction-band bottom 0.18 eV above r²SCAN's, whose gap is 2.26 eV with the supercell's settings. These values leave out spin–orbit coupling, which narrows the ground state's gap by 0.28 eV. Unless it is said below, a deep level stays put while those edges move, so its depth changes by that edge's shift.", "At a charge of −2, it has 2 Be at 2.21 to 2.23 Å and 1 Zn at 2.42 Å, where Te had 3 Be at 2.47 Å and 1 Zn at 2.60 Å (of which 1 Be is now 2.73 Å away), and lies 0.6 Å off the site, and one Zn atom has moved 1.5 Å off its site. At a charge of −1, with one unpaired electron and 75% of the atoms' spin on two Be and one Zn, it has 3 Be at 2.31 to 2.66 Å and 1 Zn at 2.47 Å, where Te had 3 Be at 2.47 Å and 1 Zn at 2.60 Å, and lies 0.5 Å off the site, and one Zn atom has moved 1.4 Å off its site. At a charge of 0, it has 3 Be at 2.42 to 2.54 Å and 1 Zn at 2.48 Å, where Te had 3 Be at 2.47 Å and 1 Zn at 2.60 Å, and lies 0.4 Å off the site, and one Zn atom has moved 1.4 Å off its site. At a charge of +1, with one unpaired electron and 75% of the atoms' spin on two Be and one Zn, it has 2 Be at 2.38 Å and 1 Zn at 2.78 Å, where Te had 3 Be at 2.47 Å and 1 Zn at 2.60 Å (of which 1 Be is now 3.53 Å away), and lies 0.6 Å off the site. At a charge of +2, it has 3 Be at 2.67 to 2.72 Å, where Te had 3 Be at 2.47 Å and 1 Zn at 2.60 Å (of which 1 Zn is now 3.69 Å away), and lies 0.7 Å off the site.", "These energies put the crystal 17 meV per atom above its competing phases of other formulas, which is within the functional's error, so it is taken as level with them, which narrows the chemical potentials' range or fixes them.", "At a charge of −1 the defect can capture a hole from the valence-band top, which frees 1.47 eV. The atoms then move, by 3.2 amu^½ Å in mass-weighted distance, and give 0.30 eV to phonons, so the emission peaks at 1.17 eV. Of that relaxation, 0.05 eV is the correction for the cell's size, mostly for the ions' polarisation beyond it. The motion and its forces are only those within the cell. By the forces that set off that motion, the phonons' mean energy is 43 meV, and so the Huang–Rhys factor is 7.0. That makes the band 0.27 eV wide at half its height in the cold, and 0.32 eV at 300 K. The two states' parabolas cross 1.1 eV up, which is the classical barrier to capture without light. Any error in HSE06's gap passes into these energies. Stiff modes rule the phonons' mean energy, so the Huang–Rhys factor is a lower bound. In our tests in GaN, this method's emission peaks were 0.15 to 0.9 eV too low.", "That near the conduction-band bottom, and at so high a charge, (−1/−2) may not lie in the gap at all, given the error of the correction for the cell's size.", "With the Fermi level at the valence-band top, the formation energy is 14.60 eV at a charge of −4. By these runs that charge is never stable, and in a larger cell the defect may not keep it.", "The size correction reaches 2.4 eV, so the energy at a charge of −3 is less sure. Only the nearest neighbours are listed, so longer bonds may be left out. HSE06 often makes so wide a gap too narrow, by a few tenths of an eV or, in the widest, by over 2 eV, so levels may lie further from one edge or both than is given, and one just inside the true gap may be missed. The edges' error also passes into the formation energies of charged states, and of those with a shallow or localised carrier."]}, "run_times": {"this_property": ["Our DFT code, r²SCAN single point (8 atoms, 54 k-points): 6 s on 4 vCPUs (AMD EPYC).", "Our DFT code, HSE06 single point (8 atoms, 54 k-points): 15 s on 16 vCPUs (AMD EPYC).", "Our DFT code, r²SCAN single point with band energies (8 atoms, 5×5×5 k-mesh, bands at 4 k-points): 8 s on 4 vCPUs (AMD EPYC).", "Our DFT code, r²SCAN DFPT Γ-point phonons, permittivity and Born charges with their ground state (8 atoms, 5×5×5 k-mesh, further k-points of its own for the field's response): 18 s on 16 vCPUs (AMD EPYC).", "pydefect, finite-size charge corrections, 32 runs: 2 to 3 s each on 4 vCPUs (AMD EPYC), summing to 74 s.", "Its runs, timed or not, include those on the perfect crystal, and any on an element, but not those behind its hull of competing phases."]}}